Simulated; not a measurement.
{"formula": "K3CeF7", "space_group": "Cm", "property": "spin–orbit splittings at the band edges", "method": {"name": "r²SCAN with spin–orbit coupling", "program": "dft", "known_error": "In our tests on 11 semiconductors with no atom heavier than tellurium, r²SCAN's split-off energies were typically 5% under the measured ones (in Carrier and Wei, arXiv:cond-mat/0403409), while its gaps are usually too narrow, and its spin splittings have had only one test against measurement (Sakano et al., arXiv:1205.3005)."}, "notes": ["The bands, and so the gap, were made self-consistent with spin–orbit coupling, with no atom moved.", "Coordinates of k are in the reciprocal axes of the conventional cell.", "The remaining notes are on the crystal's structure and ground state.", "The gap of a halide in r²SCAN is typically 25 to 35% too narrow, by our tests."], "values": {"r²SCAN_gap_without_the_coupling_eV": 3.32, "r²SCAN_gap_with_the_coupling_eV": 3.21, "valence_top_at": "zone-boundary point k = (0, 0, 0.5)", "conduction_bottom_at": "near k = (0.67, 0, 0)", "valence_spin_splitting_meV": 0, "valence_spin_splitting_coefficient_α_eV_Å": "under 0.05", "conduction_spin_splitting_meV": 1}, "structure": {"cell": {"a": 8.677, "b": 8.267, "c": 7.091, "beta": 124.81}, "sites": [["K", "2a", 0, 0, 0], ["K", "4b", 0.0046, 0.2666, 0.522], ["Ce", "2a", 0.4556, 0, 0.9858], ["F", "2a", 0.1398, 0, 0.7567], ["F", "2a", 0.363, 0, 0.2222], ["F", "2a", 0.644, 0, 0.8668], ["F", "4b", 0.1343, 0.3105, 0.2391], ["F", "4b", 0.3699, 0.2223, 0.7725]], "relaxed_in": "r²SCAN", "starting_structure": "a calculated one from the Alexandria database"}, "ground_state": {"method": "r²SCAN", "program": "dft", "energy_above_hull_meV_per_atom": 5, "magnetic_order": "none"}, "notes_on_the_results": {"notes": ["Without the coupling, the conduction edge at the zone-boundary point k = (0.5, 0.5, 0) has three levels within 124 meV. With it, the second pair of levels there lies 142 meV higher than the first, and the third 200 meV higher. The closest fit to one threefold level has a split-off energy of 134 meV. That doesn't count as a value, since they may be unrelated f levels of Ce.", "Without the coupling, the valence edge isn't a threefold level that lies clear of the other bands, so it gets no split-off energy.", "Spins at the valence edge: the band's two branches lie within 1 meV of each other. Near the zone-boundary point k = (0, 0, 0.5) they have no splitting that is linear in k, or one with a coefficient under 0.05 eV Å. The fit gives about 0.009, which is too small to be resolved here.", "Spins at the conduction edge: the band's two branches lie 1.4 meV apart. The edge is a valley away from the k-points at which time reversal makes them meet, so it has no linear coefficient."]}, "run_times": {"this_property": ["r²SCAN+SOC single point with band energies (11 atoms, 45 k-points, with a search for the band edges over many further k-points): 17 s on 16 vCPUs (AMD EPYC)."]}}